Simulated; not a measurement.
{"material": "amorphous Si₆₄Mg₂₇Ca₉ oxynitride with 23% N", "nominal_atomic_percent": {"Ca": 3.64, "Mg": 10.93, "N": 13.69, "O": 45.84, "Si": 25.9}, "how_its_cells_were_made": "The learned potential PET-MAD-S 1.6 cooled 6 melts of about 102 atoms (starting temperature 3700 to 4200 K) at 80 to 92 K/ps, with its pressure corrected to DFT's, to 45% of their starting temperature, and then to 300 K in a few ps. VASP, in r²SCAN+rVV10 without spin, then relaxed each glass's atoms and volume at 0 K. Springs kept the hot anions from pairing. So fast a quench leaves more disorder than a real glass has, and the composition may really crystallise or unmix.", "cell": "Number 5 of 6. One cell's values scatter about the glass's.", "atoms_in_the_cell": {"Ca": 4, "Mg": 11, "N": 14, "O": 48, "Si": 27}, "structure": {"method": "A learned potential's quench, last relaxed in r²SCAN+rVV10 by our DFT code.", "cubic_cell_side_angstrom": 10.862, "positions_angstrom": {"Ca": [[7.79, 8.7, 10.59], [1.28, 6.2, 3.82], [3.15, 10.47, 4.27], [3.33, 5.7, 6.48]], "Mg": [[0.89, 6.41, 8.55], [9.95, 10.53, 5.06], [3.72, 10.27, 0.3], [4.58, 2.74, 0.43], [5.49, 0.35, 9.03], [10.04, 3.54, 5.4], [3.92, 5.07, 2.7], [7.05, 9.22, 2.89], [4.46, 7.29, 9.63], [8.69, 1.29, 2.93], [9.51, 3.81, 8.14]], "N": [[5.69, 3.82, 6.88], [4.61, 2.18, 4.78], [5.26, 0.91, 0.12], [1.59, 2.04, 8.86], [8.96, 3.25, 2.09], [8.98, 10.1, 3.29], [4.64, 3.76, 9.53], [2.04, 4.72, 8.51], [3.04, 2.98, 6.58], [1.94, 1.79, 4.25], [1.55, 0.65, 0.03], [0.71, 9.55, 6.05], [3.22, 10.53, 8.89], [0.87, 6.9, 10.66]], "O": [[7.32, 10.37, 8.93], [0.26, 3.39, 6.97], [9.77, 5.72, 8.16], [10.6, 5.63, 1.83], [0.17, 3.76, 3.51], [3.39, 5.87, 10.57], [5.07, 8.81, 8.64], [8.9, 6.23, 10.64], [0.39, 10.49, 8.7], [5.49, 9.65, 4.04], [10.25, 7.75, 3.65], [9.2, 10.1, 7.04], [10.54, 8.1, 8.15], [9.59, 8.13, 1.2], [10.63, 2.73, 10.8], [8.52, 3.65, 10.1], [6.58, 1.39, 2.63], [6.84, 9.46, 6.32], [6.93, 3.23, 4.38], [8.16, 1.38, 0.52], [8.26, 5.72, 2.53], [2.45, 3.41, 0.15], [5.74, 5.95, 3.19], [4.74, 6.05, 8.14], [2.54, 8.11, 4.65], [2.62, 6.4, 2.05], [0.62, 9.57, 2.07], [2.65, 8.13, 7.49], [4.2, 9.74, 6.32], [6.66, 7.61, 1.4], [5.29, 7.44, 5.45], [3.0, 4.51, 4.34], [7.09, 5.54, 5.52], [8.02, 7.98, 8.22], [1.15, 6.62, 6.23], [0.36, 1.27, 2.22], [6.64, 5.09, 0.62], [7.6, 7.56, 4.12], [7.02, 5.22, 8.89], [10.02, 1.65, 4.5], [4.91, 3.37, 2.33], [8.44, 3.52, 6.53], [5.29, 1.19, 7.35], [9.2, 7.32, 6.04], [9.62, 5.36, 4.38], [2.89, 10.73, 2.09], [3.32, 8.29, 0.16], [7.04, 10.09, 1.2]], "Si": [[1.76, 0.36, 9.17], [7.05, 3.95, 5.87], [3.13, 4.45, 9.77], [5.48, 9.11, 5.53], [7.73, 9.54, 7.65], [9.3, 7.13, 7.63], [10.74, 9.59, 7.49], [5.51, 4.66, 8.4], [9.12, 6.94, 4.49], [1.71, 8.16, 6.02], [0.49, 2.13, 3.6], [6.65, 0.75, 1.01], [5.71, 2.53, 3.5], [6.35, 6.59, 4.59], [6.86, 6.12, 1.89], [10.01, 9.03, 2.55], [3.75, 9.33, 7.88], [7.77, 5.09, 10.3], [10.3, 6.71, 0.62], [1.37, 0.09, 1.63], [9.09, 2.73, 0.53], [4.71, 2.4, 6.56], [3.0, 2.91, 4.83], [9.62, 4.65, 2.74], [1.3, 2.32, 10.51], [1.72, 3.25, 7.67], [2.4, 6.98, 0.55]]}}, "density": {"method": "The volume that VASP's r²SCAN+rVV10 gave after the learned potential's quench.", "known_error": "It was 4% from the measured density (root mean square) in 45 oxide glasses and dense films.", "g_per_cm3": 2.79}, "thermal_conductivity": {"method": "Calculated by the harmonic theory of Allen and Feldman, in r²SCAN+rVV10 without spin, by our plane-wave PAW DFT code. That relaxed the cell's atoms again at its volume, to 0.003 eV/Å, and found its force constants by perturbation theory, at 500 eV and Γ. They were interpolated to 4×4×4 wavevectors, with the long-ranged forces of the Born charges. A mode's diffusivity sums its couplings to the others by the heat flux, and we gave that sum's delta function a Gaussian's standard deviation of 1.4 meV, which is four spacings of the lower half of the modes. The modes have Bose–Einstein statistics, and the structure is frozen at every temperature. Anharmonicity, the long free paths of sound waves, any electrons' heat and a film's interfaces are left out.", "known_error": "It usually reads low, and it failed its check on films. For about 55 bulk oxide glasses at room temperature, it gave a median 0.8 of the measured value, and 0.65 to 1.1 for eight in ten. About a quarter of those were measured as diffusivities, which we multiplied by our own heat capacities. For 19 oxide and nitride films the median was 0.8 too, but that range was 0.5 to 1.6, and it predicted the changes between one laboratory's films no better than assuming none. In–Zn and In–Ga–Zn oxides read 0.45 to 0.75, and no oxide of Hf or Zr could be checked. Other temperatures are nearly unchecked, and the cold values can be much lower still, as Si₃N₄'s was at 100 K.", "at_300_k_w_per_m_k": 1.05, "along_x_y_and_z_at_300_k_w_per_m_k": [1.07, 0.984, 1.1], "by_temperature_w_per_m_k": {"100 K": 0.487, "150 K": 0.709, "200 K": 0.863, "250 K": 0.972, "300 K": 1.05, "400 K": 1.16, "500 K": 1.22, "600 K": 1.26}}, "dielectric_response": {"method": "Perturbation theory in r²SCAN+rVV10 by our DFT code, on a shifted 2×2×2 mesh, with the ions' part from the harmonic modes at Γ. One soft mode can dominate that part in a cell.", "known_error": "These weren't themselves checked against measurements. In 356 oxide cells both constants were a median 2% above those of a method in VASP, whose static constant erred by about 25% against measured oxides. That one was 1.6 to 1.8 times too high for five of nine films with much La or Zr, and only 0.4 to 0.6 of the four highest measured constants, those of Nb₂O₅, SrTa₂O₆, LaLuO₃ and a bismuth borate.", "electronic_dielectric_constant": 2.85, "static_dielectric_constant": 7.53, "mean_born_charges_e": {"Ca": 2.39, "Mg": 2.05, "N": -2.09, "O": -1.81, "Si": 3.12}}, "run_times": ["r²SCAN+rVV10 relaxation, perturbation theory with a field and Allen–Feldman sums in our DFT code (104 atoms): 427 s on 16 vCPUs (AMD EPYC)."]}